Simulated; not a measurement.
{"formula": "CoNi4Zn3", "space_group": "P4/mmm", "property": "relaxed structure and formation energy", "method": {"name": "r²SCAN", "program": "dft", "known_error": "On magnetic metals in our tests, it missed measured formation enthalpies by 0.08 eV per atom and volumes by 2% on average. Its competing phases and elements may have used any of our builds. Put on one zero, their energies agreed within 0.13 meV per atom in nine of ten, but about one magnetic run in fifty ended in another state."}, "notes": ["A learned potential took the relaxation's first steps, and DFT finished it. No distortion of lower symmetry was looked for, except any that an order of spins or orbitals brings, so the crystal may be unstable against one.", "The hull is built from a list of measured and predicted phases of these elements, in the same method. Most of those were relaxed by a learned potential and then loosely by DFT, which in a few left the potential's cell as it was.", "In our tests the cohesive energies of 22 transition metals missed by 0.4 eV per atom on average, and a compound carries its elements' errors in proportion.", "The states at the Fermi level are averaged over about 0.1 eV.", "A label such as Ni1 counts that element's sites, in the structure's order.", "The formation energy is relative to ferromagnetic fcc Co (lower in r²SCAN than its usual form), ferromagnetic fcc Ni and hcp Zn.", "Our list of phases has no other structure of this formula, so none was compared.", "r²SCAN puts the magnetic metals Cr, Fe and Co too low in energy beside many of their compounds, so one that has been made can seem unstable, most of all where that element is among its competing phases. In our tests, the formation energies of CoSb, Co₂P, Zr₂Co, HfCo₂, FeGe, FeSi and Cr₃Si lay about 0.1 to 0.2 eV per atom above measured ones, but those of Pt's alloys with Cr or Fe (CrPt₃, FePt, FePt₃ and Fe₃Pt) lay about as far below.", "r²SCAN can give a metal moments that are too large, or that the real one lacks, and can choose the wrong order."], "caution": "Some of these results are doubtful; see the notes after them.", "values": {"formation_energy_eV_per_atom": -0.163, "energy_above_hull_meV_per_atom": 33, "cohesive_energy_eV_per_atom": 3.63, "band_gap_eV": 0.0, "states_at_fermi_level_per_eV_per_atom": 0.47, "unenhanced_sommerfeld_coefficient_mJ_per_K2_per_mol_of_atoms": 1.11, "density_g_per_cm3": 8.95, "volume_Å3_per_atom": 11.36, "magnetic_order": "antiferromagnetic", "kind_of_order_is_decided_in_this_method": false, "net_moment_μB_per_formula_unit": 0.0, "dimensions_of_bonding": 3, "is_polar": false, "nearest_neighbours_Å": {"Co–Ni": 2.44, "Ni–Zn": 2.49}, "neighbours": {"Co": "8 Ni at 2.44 Å and 4 Co at 2.60 Å [cuboctahedron]", "Ni1": "4 Co at 2.44 Å, 4 Zn at 2.53 Å and 4 Ni at 2.60 Å [cuboctahedron]", "Ni2": "8 Zn (4 at 2.49 and 4 at 2.50 Å) and 4 Ni at 2.60 Å [cuboctahedron]", "Zn1": "8 Ni at 2.49 Å and 4 Zn at 2.60 Å [cuboctahedron]", "Zn2": "8 Ni (4 at 2.50 and 4 at 2.53 Å) and 4 Zn at 2.60 Å [cuboctahedron]"}, "shortest_distances_of_other_pairs_Å": {"Co–Zn": 3.34}, "lowest_mixture_of_other_formulas": [{"formula": "NiZn", "space_group": "P4/mmm", "share_of_atoms": 0.75, "formation_energy_eV_per_atom": -0.254, "structure_is_from": "the Materials Project"}, {"formula": "CoNi", "space_group": "Pmma", "share_of_atoms": 0.25, "formation_energy_eV_per_atom": -0.024, "structure_is_from": "our own calculations"}], "energy_above_that_mixture_meV_per_atom": 33}, "structure": {"cell": {"a": 2.603, "c": 13.41}, "sites": [["Co", "1a", 0, 0, 0], ["Ni", "2h", 0.5, 0.5, 0.1196], ["Ni", "2h", 0.5, 0.5, 0.3746], ["Zn", "1b", 0, 0, 0.5], ["Zn", "2g", 0, 0, 0.2488]], "relaxed_in": "r²SCAN", "before_relaxation": {"source": "a calculated one from the Alexandria database", "space_group": "P4/mmm", "cell": {"a": 2.64, "c": 13.554}, "sites": [["Co", "1a", 0, 0, 0], ["Ni", "2h", 0.5, 0.5, 0.1187], ["Ni", "2h", 0.5, 0.5, 0.3741], ["Zn", "1b", 0, 0, 0.5], ["Zn", "2g", 0, 0, 0.2478]]}}, "notes_on_the_results": {"notes": ["The magnetic order is undecided, since the lowest states are too close to rank with confidence."]}, "run_times": {"relaxation_and_ground_state": ["The learned potential PET-OMat, first guess at the structure, which DFT may not use (8 atoms): 10 s on 4 vCPUs (AMD EPYC).", "r²SCAN single point, 9 runs: from 9 s (8 atoms, 484 k-points, light settings) to 45 s (16 atoms, 256 k-points, spin-polarised, light settings) on 4 vCPUs (AMD EPYC), summing to 3.6 min.", "r²SCAN single point, 5 runs (spin-polarised): from 20 s (16 atoms, 484 k-points) to 40 s (32 atoms, 128 k-points, light settings) on 16 vCPUs (AMD EPYC), summing to 2.5 min.", "r²SCAN relaxation, 2 runs (spin-polarised): 13 s (8 atoms, 392 k-points, 6 steps) and 38 s (16 atoms, 484 k-points, 4 steps) on 16 vCPUs (AMD EPYC).", "r²SCAN relaxation, with its SCF unconverged (16 atoms, 200 k-points, spin-polarised): 85 s on 16 vCPUs (AMD EPYC).", "r²SCAN relaxation, 2 runs (16 atoms, spin-polarised): 2.6 min (504 k-points, 6 steps) and 16 min (200 k-points, 10 steps) on 16 vCPUs (AMD EPYC).", "r²SCAN single point (16 atoms, 504 k-points, spin-polarised): 51 s on 16 vCPUs (AMD EPYC).", "r²SCAN single point with band energies (16 atoms, 484 k-points, bands at 155 k-points, spin-polarised): 47 s on 16 vCPUs (AMD EPYC).", "Together these used 6.9 vCPU-hours."]}}